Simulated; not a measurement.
{"formula": "Pd3Pt3Zn", "space_group": "P6_3/m", "property": "magnetic ground state among collinear orders", "method": {"name": "r²SCAN", "program": "dft", "known_error": "On metals with no moment on V to Ni or in an f shell in our tests, it told rightly whether a magnet has a net moment or is an antiferromagnet in 4 of 7, gave moments to 7 of 18 that have no magnetic order, and made weak magnets' moments several times too large. Its competing phases and elements may have used any of our builds. Put on one zero, their energies agreed within 0.13 meV per atom in nine of ten, but about one magnetic run in fifty ended in another state."}, "notes": ["The moments are spins alone, and a site's is that within a sphere whose radius is about 0.4 of its atom's shortest bond.", "The values with spin–orbit coupling rest on a further run, with no atom moved and the spins started along c. All the others leave it out."], "caution": "Some of these results are doubtful; see the notes after them.", "values": {"magnetic_order": "ferromagnetic", "kind_of_order_is_decided_in_this_method": false, "net_moment_μB_per_formula_unit": 1.27, "magnetisation_T": 0.14, "site_moments_μB": {"Pd": 0.18, "Pt": 0.26}, "spin_polarisation_at_fermi_level_percent": -39, "with_spin_orbit": {"sizes_of_spin_moments_μB": {"Pd": 0.0, "Pt": 0.0}, "net_spin_moment_μB_per_formula_unit": 0.0}, "without_it_on_the_same_k_points": {"sizes_of_spin_moments_μB": {"Pd": 0.19, "Pt": 0.26}, "net_spin_moment_μB_per_formula_unit": 1.27}, "list_of_orders": [{"order": "parallel spins", "energy_meV_per_magnetic_atom": 0}, {"order": "no moments", "energy_meV_per_magnetic_atom": 1.9}]}, "structure": {"cell": {"a": 7.262, "c": 4.578}, "sites": [["Pd", "6h", 0.4731, 0.0909, 0.25], ["Pt", "6h", 0.0472, 0.8061, 0.25], ["Zn", "2c", "1/3", "2/3", 0.25]], "relaxed_in": "r²SCAN", "starting_structure": "a calculated one from the Alexandria database"}, "ground_state": {"method": "r²SCAN", "program": "dft", "energy_above_hull_meV_per_atom": 64}, "notes_on_the_results": {"notes": ["By their coarse meshes of k-points, the list's energies can be several meV off.", "The polarisation is averaged over about 0.1 eV, and is negative since it favours the minority spin.", "The magnetic order is undecided, since the lowest states are too close to rank with confidence. One of them has no moments, and the values are for another. DFT often gives a metal weak moments that the real one lacks, so this one's may not be real.", "This is the lowest state found from seven collinear starts. The list's distances and energies, per Pd or Pt atom, are from rougher runs with fewer k-points, on the structure relaxed from parallel spins. With the two compared states relaxed and with the full k-points, the best other state lies 2.1 meV per Pd or Pt atom higher.", "Its states at the Fermi level have no value with spin–orbit coupling, since the ground state and the further runs with it and without it don't all have the same net moment, which may or may not be the coupling's doing.", "The moments vanish in a run with spin–orbit coupling, so the magnetic order that is given may exist only without it."]}}